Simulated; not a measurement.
{"formula": "TaS2Br", "space_group": "Cmcm", "property": "one free layer's structure and bands, and the energy to peel it off the crystal", "method": {"name": "r²SCAN+rVV10, with HSE06 for the gap that is marked so", "program": "dft", "known_error": "In our tests its exfoliation energies lay within the wide scatter of measurements for three crystals and 35% under the one measurement for a fourth, the gaps of 11 monolayers were on average a fifth narrower than tunnelling spectra give on a substrate (which itself narrows them), and the ionisation energies of three dichalcogenides were within 0.15 eV of the usual values on a substrate, so that with the narrow gaps their affinities came out 0.4 to 0.6 eV too large, while wide-gap BN's ionisation energy was 1.5 eV too small. Those tests were all without HSE06."}, "notes": ["The layer's other figures leave out spin–orbit coupling.", "The shortest contact between the crystal's layers is S–Br.", "The layer was relaxed with about 14 Å of vacuum between its images, keeping its symmetry, and wasn't tested for distortions or unstable vibrations. Its cell is converged to about 0.3% by its stress, with any steps made between relaxations in fixed cells.", "The space group and the ground state are the bulk crystal's, as are the sizes of the errors in the later notes, though their warnings about the method hold for the layer too."], "caution": "Some of these results are doubtful; see the notes after them.", "values": {"exfoliation_energy_meV_per_Å2": 21.4, "exfoliation_energy_meV_per_atom": 70, "layer_band_gap_eV": 1.1, "layer_gap_is_direct": true, "layer_valence_top_at": "Γ", "layer_conduction_bottom_at": "Γ", "layer_band_gap_hse06_eV": 1.58, "layer_band_gap_with_spin_orbit_eV": 1.1, "layer_ionisation_energy_eV": 5.64, "layer_electron_affinity_eV": 4.54, "layer_magnetic_order": "none", "layer_thickness_between_outermost_nuclei_Å": 4.46, "layer_strain_when_freed_percent": 0.0, "layer_spacing_in_the_crystal_Å": 6.38, "shortest_contact_between_layers_Å": 3.78}, "structure": {"free_layer": {"layer_group_in_its_standard_setting": "pmmn", "cell": {"a": 3.415, "b": 7.625, "gamma": 90.0}, "columns": ["element", "x", "y", "height_Å"], "atoms": [["Ta", 0.75, 0.25, -0.136], ["Ta", 0.25, 0.75, 0.136], ["S", 0.75, 0.5716, -1.071], ["S", 0.75, 0.9284, -1.071], ["S", 0.25, 0.0716, 1.071], ["S", 0.25, 0.4284, 1.071], ["Br", 0.25, 0.25, -2.23], ["Br", 0.75, 0.75, 2.23]], "relaxed_in": "r²SCAN+rVV10"}, "bulk_crystal": {"cell": {"a": 3.415, "b": 12.758, "c": 7.625}, "sites": [["Ta", "4c", 0, 0.2391, 0.25], ["S", "8f", 0, 0.1659, 0.5715], ["Br", "4c", 0, 0.5759, 0.25]], "relaxed_in": "r²SCAN+rVV10", "starting_structure": "a calculated one from the Alexandria database"}}, "ground_state": {"method": "r²SCAN+rVV10", "program": "dft", "energy_above_hull_meV_per_atom": 20, "magnetic_order": "none"}, "notes_on_the_results": {"notes": ["Where the edges lie is less sure than the gap, since other valleys may come close.", "In HSE06, by the DFT code, at the same positions and without spin–orbit coupling, the layer's gap is 1.58 eV, direct or nearly so. The crystal's gap in HSE06 is 1.12 eV.", "In the DFT code's r²SCAN+rVV10, the layer's gap is 1.10 eV with spin–orbit coupling and 1.10 eV without.", "The remaining notes are on the crystal's structure and ground state.", "At its size, the gap in r²SCAN+rVV10 is typically 20 to 40% too narrow, by our tests, and can be under half the real one."]}, "run_times": {"this_property": ["r²SCAN+rVV10 single point, 9 runs (8 atoms): from 16 s (36 k-points, cell with vacuum) to 29 s (216 k-points) on 4 vCPUs (Intel Xeon), summing to 2.9 min.", "r²SCAN+rVV10 relaxation in a fixed cell, 3 runs (8 atoms, 36 k-points, cell with vacuum): from 4 s (4 steps) to 10 s (5 steps) on 16 vCPUs, summing to 21 s.", "r²SCAN+rVV10 single point with band energies, 2 runs (8 atoms, bands at 43 k-points, cell with vacuum): 10 s (20 k-points) and 11 s (21 k-points) on 16 vCPUs (Intel Xeon).", "r²SCAN+rVV10 single point with band energies, 2 runs (8 atoms, bands at 8 k-points, cell with vacuum): 12 s (21 k-points) and 17 s (20 k-points) on 4 vCPUs (Intel Xeon).", "HSE06 single point with band energies (8 atoms, 32 k-points, bands at 3 k-points, cell with vacuum): 22 s on 32 vCPUs (Intel Xeon).", "HSE06 single point with band energies (8 atoms, 108 k-points, bands at 2 k-points): 25 s on 16 vCPUs (Intel Xeon).", "HSE06 single point (8 atoms, 108 k-points): 17 s on 16 vCPUs (Intel Xeon).", "r²SCAN+rVV10+SOC single point with band energies (8 atoms, 16 k-points, bands at 12 k-points, cell with vacuum): 9 s on 16 vCPUs (Intel Xeon).", "Together these used 50 vCPU-minutes."]}}